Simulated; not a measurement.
{"formula": "WMnPt14", "space_group": "P4/mmm", "property": "magnetic ground state among collinear orders", "method": {"name": "r²SCAN", "program": "dft", "known_error": "On metals of V to Ni other than oxides and halides in our tests, it told rightly whether a magnet has a net moment or is an antiferromagnet in 82 of 96, made strong magnets' net moments 14% too large on average, and gave moments to 13 of 22 that have no magnetic order. Its competing phases and elements may have used any of our builds. Put on one zero, their energies agreed within 0.13 meV per atom in nine of ten, but about one magnetic run in fifty ended in another state."}, "notes": ["The moments are spins alone, and a site's is that within a sphere whose radius is about 0.4 of its atom's shortest bond.", "The values with spin–orbit coupling rest on a further run, with no atom moved and the spins started along c. All the others leave it out.", "Plain r²SCAN's moments in the antiferromagnetic metals that we tested were about right where the measured ones are large, but 1 to 2 μB too high where those are about 2 μB or less. Plain r²SCAN also gives moments, small or large, to many metals that have no magnetic order."], "caution": "Some of these results are doubtful; see the notes after them.", "structure": {"cell": {"a": 5.547, "c": 7.902}, "sites": [["W", "1a", 0, 0, 0], ["Mn", "1c", 0.5, 0.5, 0], ["Pt", "1b", 0, 0, 0.5], ["Pt", "1d", 0.5, 0.5, 0.5], ["Pt", "2e", 0, 0.5, 0.5], ["Pt", "2f", 0, 0.5, 0], ["Pt", "8r", 0.2484, 0.2484, 0.2421]], "relaxed_in": "r²SCAN", "starting_structure": "a calculated one from the Alexandria database"}, "values": {"magnetic_order": "antiferromagnetic", "kind_of_order_is_decided_in_this_method": true, "net_moment_μB_per_formula_unit": 0.0, "site_moments_μB": {"Mn": [4.07, -4.07]}, "with_spin_orbit": {"sizes_of_spin_moments_μB": {"Mn": 4.07}}, "without_it_on_the_same_k_points": {"sizes_of_spin_moments_μB": {"Mn": 4.09}}, "list_of_orders": [{"order": "the ground state's order (spins opposed in all of the Mn–Mn pairs at 5.56 Å and none at 7.88 Å)", "energy_meV_per_magnetic_atom": -7.5}, {"order": "parallel spins", "energy_meV_per_magnetic_atom": 0}, {"order": "spins opposed in half of the Mn–Mn pairs at 5.56 Å and all at 7.88 Å", "energy_meV_per_magnetic_atom": 6.3}, {"order": "spins opposed in 3/4 of the Mn–Mn pairs at 5.56 Å and none at 7.88 Å", "energy_meV_per_magnetic_atom": 12.8}]}, "ground_state": {"method": "r²SCAN", "program": "dft", "energy_above_hull_meV_per_atom": 22}, "notes_on_the_results": {"notes": ["By their coarse meshes of k-points, the list's energies can be several meV off.", "Spins are opposed in all of the Mn–Mn pairs at 5.55 Å and in none at 7.84 Å. The spins form alternating (110) layers, 3.9 Å apart.", "This is the lowest state found from seven collinear starts. The list's distances and energies, per Mn, are from rougher runs with fewer k-points, on the structure relaxed from parallel spins. With the two compared states relaxed and with the full k-points, this state lies 15.6 meV per Mn below parallel spins. The list leaves out further states, from +26 up."]}}